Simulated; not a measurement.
{"formula": "Hf3Ag2In3", "space_group": "Immm", "property": "electric field gradients and quadrupole couplings", "method": {"name": "r²SCAN", "program": "dft", "known_error": "In our tests on 74 crystals, 83 quadrupole couplings of various elements lay typically 10% from the measured ones, and within 25% four times in five, though small ones can be far off."}, "notes": ["The gradients are for atoms at rest. Vzz is the tensor's principal value of largest size. A coupling is the size of eQVzz/h, for the isotope's tabulated quadrupole moment Q (Stone, IAEA, INDC(NDS)-0833, 2021). A site's number counts its element's sites in the structure's order.", "Spin–orbit coupling is left out, which can move the gradients at and beside Hf and In. In our tests it moved some heavy elements' by next to nothing, and Bi's in Bi₂Se₃ by over half."], "caution": "Some of these results are doubtful; see the notes after them.", "structure": {"cell": {"a": 4.397, "b": 4.452, "c": 16.538}, "sites": [["Hf", "2a", 0, 0, 0], ["Hf", "4j", 0.5, 0, 0.1319], ["Ag", "4i", 0, 0, 0.25], ["In", "2c", 0.5, 0.5, 0], ["In", "4j", 0.5, 0, 0.3655]], "relaxed_in": "r²SCAN", "starting_structure": "a calculated one from the Alexandria database"}, "values": {"sites": {"Hf1": {"Vzz_1e21_V_per_m2": 17.4, "asymmetry": 0.52, "isotope": "177Hf", "quadrupole_coupling_size_MHz": 1420, "highest_NQR_line_MHz": 296}, "Hf2": {"Vzz_1e21_V_per_m2": -9.89, "asymmetry": 0.2, "isotope": "177Hf", "quadrupole_coupling_size_MHz": 806, "highest_NQR_line_MHz": 172}, "Ag": {"Vzz_1e21_V_per_m2": 1.88, "asymmetry": 0.21}, "In1": {"Vzz_1e21_V_per_m2": -16.5, "asymmetry": 0.19, "Vzz_axis": "along b", "isotope": "115In", "quadrupole_coupling_size_MHz": 308, "highest_NQR_line_MHz": 51.2}, "In2": {"Vzz_1e21_V_per_m2": 10.6, "asymmetry": 0.99, "isotope": "115In", "quadrupole_coupling_size_MHz": 198, "highest_NQR_line_MHz": 30.2}}}, "ground_state": {"method": "r²SCAN", "program": "dft", "energy_above_hull_meV_per_atom": 37, "magnetic_order": "none"}, "notes_on_the_results": {"notes": ["By Löwdin's projections, In1's p orbital along the axis of Vzz holds 0.94 electrons, and the two across it 0.69 each on average; In2's p orbital along the axis of Vzz holds 0.81 electrons, and the two across it 0.93 each on average. These counts move charge from anions to cations, so they compare only between sites with like neighbours, and to about 0.03 electron. In our tests such counts followed large changes of a gradient, but not always those of about 10%.", "At Hf1, Hf2 and Ag, a coarser mesh of k-points may change the gradient by up to a quarter, or by 0.04 × 10²¹ V/m² where it is small.", "Where the asymmetry is near 1, Vzz's sign and axis say little."]}, "run_times": {"this_property": ["r²SCAN single point with electric field gradients, 2 runs (8 atoms): 17 s (1,125 k-points) and 32 s (2,688 k-points) on 16 vCPUs (AMD EPYC).", "r²SCAN single point (8 atoms, 512 k-points): 40 s on 4 vCPUs (AMD EPYC).", "Together these used 16 vCPU-minutes."]}}